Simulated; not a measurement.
{"formula": "Ba4Ta2WO12", "space_group": "R3m", "property": "Seebeck coefficient against doping and temperature", "of": {"carriers": "holes"}, "method": {"name": "Boltzmann equation at a constant relaxation time, on HSE06's bands with spin–orbit coupling, as our own script fitted them to its levels and r²SCAN's", "program": "The DFT code and BoltzTraP2 26.3.1", "known_error": "In our only tests with gaps over 1 eV in r²SCAN, on three oxides and TiCoSb, whose gaps reach 2.2 eV, it fell short of all 14 measured coefficients, typically by a third. Our checks add no k-points between the lines that a note describes, so a value can occasionally be off by several times what they show, above all where many bands cross near an edge, as in a supercell."}, "notes": ["Each mass is that of one parabolic band with as many holes and the same conductivity or Seebeck coefficient.", "The values without an axis are for grains of all orientations side by side.", "While one sign of carrier conducts, the coefficient depends on how the relaxation time changes with energy, and not on its length. The second set of values has scattering in proportion to the density of states, which in doped crystals missed measurements by more, nearly always falling short, and sometimes had the wrong sign.", "Doping only moves the Fermi level in the static crystal's bands, which is crude at 10²¹ per cm³. Phonon drag and polarons are left out, and whether the crystal can be so doped or so heated isn't calculated.", "The remaining notes are on the crystal's structure and ground state.", "In a wide-gap oxide of Ti, V, Nb, Ta, Mo or W, the gap in r²SCAN is typically 0 to 15% below the measured edge of absorption, by our tests.", "With spin–orbit coupling a gap in r²SCAN is usually too narrow, so it needn't be nearer the real one than the gap without."], "caution": "Some of these results are doubtful; see the notes after them.", "structure": {"cell": {"a": 5.779, "c": 28.181}, "sites": [["Ba", "3a", 0, 0, 0], ["Ba", "3a", 0, 0, 0.1505], ["Ba", "3a", 0, 0, 0.4218], ["Ba", "3a", 0, 0, 0.5782], ["Ta", "3a", 0, 0, 0.2883], ["Ta", "3a", 0, 0, 0.7105], ["W", "3a", 0, 0, 0.8671], ["O", "9b", 0.1634, 0.8366, 0.7418], ["O", "9b", 0.1639, 0.8361, 0.3269], ["O", "9b", 0.1654, 0.8346, 0.9137], ["O", "9b", 0.1754, 0.8246, 0.5026]], "relaxed_in": "r²SCAN", "starting_structure": "a guess, made by putting other elements into another crystal's structure, and relaxing or resizing it with learned potentials"}, "values": {"net_doping_per_cm3": [1e+18, 1e+19, 1e+20, 1e+21], "seebeck_coefficient_microvolt_per_K": {"300 K": [761, 563, 368, 187], "600 K": [828, 630, 431, 233], "900 K": [852, 653, 455, 255]}, "seebeck_coefficient_with_scattering_by_density_of_states_microvolt_per_K": {"300 K": [611, 413, 224, 106], "600 K": [771, 573, 377, 203], "900 K": [828, 630, 432, 241]}, "seebeck_coefficient_by_axis_microvolt_per_K": {"a": {"300 K": [765, 567, 373, 190], "600 K": [832, 633, 435, 236], "900 K": [854, 656, 457, 257]}, "c": {"300 K": [716, 518, 324, 138], "600 K": [768, 570, 371, 170], "900 K": [807, 608, 410, 212]}}, "conductivity_over_relaxation_time_1e18_per_ohm_m_s": {"300 K": [0.0058, 0.058, 0.57, 5.3], "600 K": [0.0048, 0.048, 0.47, 4.6], "900 K": [0.0041, 0.041, 0.41, 4.0]}, "conductivity_over_relaxation_time_by_axis_1e18_per_ohm_m_s": {"a": {"300 K": [0.008, 0.08, 0.78, 7.3], "600 K": [0.0067, 0.067, 0.67, 6.5], "900 K": [0.0059, 0.059, 0.59, 5.8]}, "c": {"300 K": [0.0016, 0.015, 0.15, 1.2], "600 K": [0.00082, 0.0082, 0.08, 0.7], "900 K": [0.00055, 0.0055, 0.054, 0.49]}}, "fermi_level_below_the_valence_band_top_eV": {"300 K": [-0.15, -0.09, -0.03, 0.04], "600 K": [-0.37, -0.25, -0.13, -0.01], "900 K": [-0.61, -0.43, -0.25, -0.06]}, "conductivity_mass_in_electron_masses": {"300 K": [4.8, 4.8, 4.9, 5.3], "600 K": [5.9, 5.9, 5.9, 6.2], "900 K": [6.8, 6.8, 6.8, 7.0]}, "seebeck_mass_in_electron_masses": {"300 K": [7.9, 8.0, 8.1, 8.5], "600 K": [6.7, 6.7, 6.6, 6.4], "900 K": [5.3, 5.3, 5.3, 5.1]}, "highest_power_factor_over_relaxation_time_1e10_W_per_m_K2_s": {"300 K": 18, "600 K": 25, "900 K": 26}, "doping_at_that_power_factor_per_cm3": {"300 K": 1e+21, "600 K": 1e+21, "900 K": 1e+21}, "seebeck_coefficient_at_that_power_factor_microvolt_per_K": {"300 K": 187, "600 K": 233, "900 K": 255}, "gap_of_these_bands_eV": 4.25}, "ground_state": {"method": "r²SCAN", "program": "dft", "energy_above_hull_meV_per_atom": 0, "magnetic_order": "none"}, "notes_on_the_results": {"notes": ["The bands are r²SCAN's, corrected by a fit to HSE06's own levels at 34 k-points. Near the edges the fit misses a point that is left out of it by about 5 meV, on average.", "The bands have a gap of 4.25 eV, against a gap of 3.27 eV in r²SCAN with spin–orbit coupling.", "Within 0.3 eV of their top, the valence bands have maxima at Γ (one valley), at Γ (one valley, 0.03 eV lower) and at the zone-boundary point k = (0, 0, 1.5) (one valley, 0.06 eV lower). Here k is in the reciprocal axes of the conventional cell. Valleys with a barrier of under 15 meV between them count as one. Where two bands cross, the interpolation can make the crossing look like a valley.", "The sums count the calculated bands' states within 1.2 eV of the band edges, with BoltzTraP2's limit on the Fermi function's argument (fd._FD_XMAX) set to 60. For the second set, our script finds the mean squared velocity at each energy in bins of 0.005 meV, on up to eight randomly shifted k-meshes.", "BoltzTraP2 interpolated the bands from 164 k-points that symmetry leaves distinct, and misses further points near the edges by about 2 meV. The crystal's lattice planes lie up to 9.4 Å apart, so each k-point near a band edge was put on a line of 16 across the zone, at right angles to those planes. As a check, the sums were repeated with lines of half as many, and with a Fourier series that is smoother from one line to the next, each time with other random shifts. That changes the given tables of Seebeck coefficients and conductivities by 4% or less, with a coefficient's size taken as at least 86 μV/K and at most 500.", "The highest power factor is sought among the dopings of 10¹⁷ to 10²¹ per cm³ that give the coefficient the carriers' own sign, and leave the Fermi level within 0.5 eV of the gap. At 300, 600 and 900 K it is still rising at one of those limits."]}, "run_times": {"this_property": ["r²SCAN+SOC single point with band energies, 3 runs (19 atoms, 32 k-points): from 15 s (bands at 4 k-points) to 91 s (bands at 58 k-points) on 16 vCPUs (Intel Xeon), summing to 2.5 min.", "Gaussian-process model of a hybrid's correction to the bands, 3 runs: 1 to 2 s each on 4 vCPUs (AMD EPYC), summing to 5 s.", "HSE06+SOC single point with band energies, 2 runs (19 atoms, 16 k-points, light settings): 12 min (bands at 12 k-points) and 14 min (bands at 18 k-points) on 16 vCPUs (Intel Xeon).", "r²SCAN+SOC single point with band energies, 2 runs (19 atoms, 32 k-points): 2.6 min (bands at 63 k-points) and 3.4 min (bands at 62 k-points) on 16 vCPUs (Intel Xeon).", "BoltzTraP2, band interpolation and Boltzmann transport, 3 runs (19 atoms, 30 bands): from 35 s (164 irreducible k-points) to 37 s (84 irreducible k-points) on 4 vCPUs (AMD EPYC), summing to 1.8 min.", "BoltzTraP2, band interpolation and search for valleys (19 atoms, 30 bands, 45 irreducible k-points): 3 s on 4 vCPUs (AMD EPYC).", "Together these used 9.2 vCPU-hours."]}}